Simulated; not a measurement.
{"formula": "Y3Au2In4", "space_group": "C2/m", "property": "Bader charges", "method": {"name": "r²SCAN, with Bader's analysis of the density", "program": "our DFT code", "known_error": "In our tests on over 100 crystals, our DFT code's and VASP's mean charges of an element differed by 0.01 e in the median, and by about 0.3 e at most, in perchlorates, where our DFT code's match a calculation with all the electrons."}, "notes": ["A Bader charge is not an oxidation state: in a salt it's usually smaller, and in an alloy it also counts how the atoms share the space.", "Our own script averages the atoms' charges, and gives any maximum of the density on a bond between two like atoms of a non-metal or metalloid to those atoms.", "Electrons between the atoms, as in an electride, count as an atom's unless the density has a maximum there.", "The values leave out spin–orbit coupling."], "structure": {"cell": {"a": 11.169, "b": 4.72, "c": 9.04, "beta": 114.67}, "sites": [["Y", "2a", 0, 0, 0], ["Y", "4i", 0.3217, 0, 0.3552], ["Au", "4i", 0.3953, 0, 0.7259], ["In", "4i", 0.0248, 0, 0.3586], ["In", "4i", 0.2609, 0, 0.9186]], "relaxed_in": "r²SCAN", "starting_structure": "a calculated one from the Alexandria database"}, "values": {"mean_charges_e": {"Y": 1.66, "Au": -1.53, "In": -0.48}, "mean_basin_volumes_Å3": {"Y": 17.1, "Au": 30.3, "In": 26.1}}, "ground_state": {"method": "r²SCAN", "program": "our DFT code", "energy_above_hull_meV_per_atom": 54, "magnetic_order": "none"}, "run_times": {"this_property": ["Our DFT code, r²SCAN single point with Bader charges (9 atoms, 432 k-points): 15 s on 16 vCPUs (AMD EPYC)."]}}